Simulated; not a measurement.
{"formula": "Cs4OsH6", "space_group": "Im-3m", "property": "magnetic ground state among collinear orders", "method": {"name": "r²SCAN+rVV10", "program": "dft", "known_error": "On metals with no moment on V to Ni or in an f shell in our tests, it told rightly whether a magnet has a net moment or is an antiferromagnet in 4 of 7, gave moments to 7 of 18 that have no magnetic order, and made weak magnets' moments several times too large. Its competing phases and elements may have used any of our builds. Put on one zero, their energies agreed within 0.13 meV per atom in nine of ten, but about one magnetic run in fifty ended in another state."}, "notes": ["The moments are spins alone, and a site's is that within a sphere whose radius is about 0.4 of its atom's shortest bond.", "The values with spin–orbit coupling rest on a further run, with no atom moved and the spins started along c. All the others leave it out.", "r²SCAN+rVV10 can give a metal moments that are too large, or that the real one lacks, and can choose the wrong order."], "caution": "Some of these results are doubtful; see the notes after them.", "structure": {"cell": {"a": 8.511}, "sites": [["Cs", "8c", 0.25, 0.25, 0.25], ["Os", "2a", 0, 0, 0], ["H", "12e", 0.2057, 0, 0]], "relaxed_in": "r²SCAN+rVV10", "starting_structure": "a calculated one, made by putting other elements into a structure from the Materials Project or the Crystallography Open Database and relaxing it with the learned potential PET-OMat"}, "values": {"magnetic_order": "ferromagnetic", "kind_of_order_is_decided_in_this_method": false, "net_moment_μB_per_formula_unit": 0.48, "magnetisation_T": 0.018, "site_moments_μB": {"Os": 0.2}, "spin_polarisation_at_fermi_level_percent": -71, "with_spin_orbit": {"sizes_of_spin_moments_μB": {"Os": 0.12}, "net_spin_moment_μB_per_formula_unit": 0.31}, "without_it_on_the_same_k_points": {"sizes_of_spin_moments_μB": {"Os": 0.2}, "net_spin_moment_μB_per_formula_unit": 0.47}, "list_of_orders_from_another_structure_or_filling": [{"order": "spins opposed in half of the Os–Os pairs at 7.36 Å", "energy_meV_per_magnetic_atom": -17.8}, {"order": "parallel spins", "energy_meV_per_magnetic_atom": 0}, {"order": "no moments", "energy_meV_per_magnetic_atom": 21}]}, "ground_state": {"method": "r²SCAN+rVV10", "program": "dft", "energy_above_hull_meV_per_atom": 146}, "notes_on_the_results": {"notes": ["By their coarse meshes of k-points, the list's energies can be several meV off.", "The runs in the list of orders had another structure, spin state or filling of the orbitals than the ground state, so their energies don't measure the coupling of its spins.", "The polarisation is averaged over about 0.1 eV, and is negative since it favours the minority spin.", "Another structure of this formula, one built by analogy with a form of Li₄OsH₆, in space group R-3c, lies 56 meV per atom below the crystal.", "The magnetic order is undecided, since the lowest states are too close to rank with confidence. One of them has opposed spins and no net moment, and the values are for another.", "This is the lowest state found from four collinear starts. The list's distances and energies, per Os, are from rougher runs with fewer k-points, on the structure to which parallel spins first relaxed. With the two compared states relaxed and with the full k-points, the best other state lies 0.3 meV per Os higher.", "Parallel spins gain 29 meV per Os by a distortion that changes the crystal's symmetry, to which an opposed order led, and the comparison allows for that.", "A distortion to a lower symmetry strains the crystal by up to 1.0% and shifts atoms by up to 0.02 Å, which is averaged out in the structure that is given."]}}